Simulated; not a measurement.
{"formula": "SrNi2Si", "space_group": "P6_3/mmc", "property": "relaxed structure and formation energy", "method": {"name": "r²SCAN", "program": "dft", "known_error": "On alloys and other crystals with few anions or none in our tests, it missed measured formation enthalpies by 0.05 eV per atom and volumes by 1.5% on average. Its competing phases and elements may have used any of our builds. Put on one zero, their energies agreed within 0.13 meV per atom in nine of ten, but about one magnetic run in fifty ended in another state."}, "notes": ["A learned potential took the relaxation's first steps, and DFT finished it. No distortion of lower symmetry was looked for, except any that an order of spins or orbitals brings, so the crystal may be unstable against one.", "The hull is built from a list of measured and predicted phases of these elements, in the same method. Most of those were relaxed by a learned potential and then loosely by DFT, which in a few left the potential's cell as it was.", "In our tests the cohesive energies of 22 transition metals missed by 0.4 eV per atom on average, and a compound carries its elements' errors in proportion.", "The states at the Fermi level are averaged over about 0.1 eV.", "The formation energy is relative to fcc Sr (ferromagnetic in r²SCAN, unlike the real metal; the moments lower that metal by about 8 meV per Sr atom), ferromagnetic fcc Ni and diamond Si."], "structure": {"cell": {"a": 4.007, "c": 10.517}, "sites": [["Sr", "2c", "1/3", "2/3", 0.25], ["Ni", "4f", "1/3", "2/3", 0.533], ["Si", "2a", 0, 0, 0]], "relaxed_in": "r²SCAN", "before_relaxation": {"source": "a calculated one from the Alexandria database", "space_group": "P6_3/mmc", "cell": {"a": 4.036, "c": 10.589}, "sites": [["Sr", "2c", "1/3", "2/3", 0.25], ["Ni", "4f", "1/3", "2/3", 0.5345], ["Si", "2a", 0, 0, 0]]}}, "values": {"formation_energy_eV_per_atom": -0.495, "energy_above_hull_meV_per_atom": 13, "cohesive_energy_eV_per_atom": 4.44, "band_gap_eV": 0.0, "states_at_fermi_level_per_eV_per_atom": 0.54, "unenhanced_sommerfeld_coefficient_mJ_per_K2_per_mol_of_atoms": 1.26, "density_g_per_cm3": 5.29, "volume_Å3_per_atom": 18.28, "magnetic_order": "none", "dimensions_of_bonding": 3, "is_polar": false, "nearest_neighbours_Å": {"Ni–Si": 2.34, "Sr–Ni": 2.98}, "neighbours": {"Sr": "8 Ni (2 at 2.98 and 6 at 3.25 Å) and 6 Si at 3.50 Å", "Ni": "3 Si at 2.34 Å, 3 Ni at 2.42 Å and 4 Sr (1 at 2.98 and 3 at 3.25 Å)", "Si": "6 Ni at 2.34 Å and 6 Sr at 3.50 Å"}, "lowest_mixture_of_other_formulas": [{"formula": "SrNi5Si3", "space_group": "Cmcm", "share_of_atoms": 0.519, "formation_energy_eV_per_atom": -0.587, "structure_is_from": "Alexandria"}, {"formula": "Sr2Ni2Si", "space_group": "R-3m", "share_of_atoms": 0.385, "formation_energy_eV_per_atom": -0.382, "structure_is_from": "Alexandria"}, {"formula": "Sr2Ni3", "space_group": "P-3m1", "share_of_atoms": 0.096, "formation_energy_eV_per_atom": -0.048, "structure_is_from": "OQMD"}], "energy_above_that_mixture_meV_per_atom": -38}, "notes_on_the_results": {"notes": ["The crystal lies 13 meV per atom above another structure of this formula, one from OQMD in space group Pmmn. That structure has a formation energy of −0.507 eV per atom and 18.4 Å³ per atom, and is listed with 8 atoms in its primitive cell. On its own mesh of k-points, that structure's gap is zero in r²SCAN.", "The relaxed crystal is itself among the listed phases, one built by analogy with a form of SrNi₂Ge.", "No lower state came from starting with parallel spins."]}, "run_times": {"relaxation_and_ground_state": ["The learned potential PET-OMat, first guess at the structure, which DFT may not use (8 atoms): 7 s on 4 vCPUs (AMD EPYC).", "r²SCAN single point, 5 runs (8 atoms): from 10 s (324 k-points, light settings) to 23 s (324 k-points, spin-polarised, light settings) on 4 vCPUs (Intel Xeon), summing to 81 s.", "r²SCAN relaxation (8 atoms, 324 k-points, 5 steps): 20 s on 4 vCPUs (Intel Xeon).", "r²SCAN relaxation (8 atoms, 720 k-points, 5 steps): 17 s on 16 vCPUs (Intel Xeon).", "r²SCAN single point with band energies (8 atoms, 400 k-points, bands at 138 k-points): 35 s on 4 vCPUs (Intel Xeon).", "Together these used 14 vCPU-minutes."]}}